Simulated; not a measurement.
{"formula": "Ca2Cu[B(OH)4]2(OH)4", "space_group": "P-1", "property": "Bader charges", "method": {"name": "r²SCAN+U (U = 3 eV on Cu), with Bader's analysis of the density", "program": "our DFT code", "known_error": "In our tests on over 100 crystals, our DFT code's and VASP's mean charges of an element differed by 0.01 e in the median, and by about 0.3 e at most, in perchlorates, where our DFT code's match a calculation with all the electrons."}, "notes": ["Sites are numbered by element in the order of the structure's list, and are given only where an element's atoms differ by 0.05 e or more.", "A Bader charge is not an oxidation state: in a salt it's usually smaller, and in an alloy it also counts how the atoms share the space.", "Our own script averages the atoms' charges, and gives any maximum of the density on a bond between two like atoms of a non-metal or metalloid to those atoms.", "The remaining notes are on the crystal's structure and ground state.", "A real form can lie above another if it is made at high pressure or temperature. DFT can also misrank two forms, as r²SCAN puts rutile above anatase, and hcp Co above bcc.", "In our tests on ten oxides and oxychlorides of divalent Cu, the gap in r²SCAN with a U missed measured ones by 0.4 eV on average, and was from 1.0 too narrow to 0.4 too wide.", "r²SCAN+U can choose the wrong magnetic order, or give one to a crystal that really has none."], "values": {"mean_charges_e": {"Ca": 1.66, "Cu": 1.17, "H": 0.6, "B": 2.43, "O": -1.38}, "charges_of_unlike_sites_e": {"H1": 0.62, "H2": 0.62, "H3": 0.62, "H4": 0.56, "H5": 0.56, "H6": 0.59, "O1": -1.45, "O2": -1.45, "O3": -1.25, "O4": -1.25, "O5": -1.45, "O6": -1.42}, "mean_basin_volumes_Å3": {"Ca": 11.7, "Cu": 11.3, "H": 2.2, "B": 1.2, "O": 15.0}}, "structure": {"cell": {"a": 5.665, "b": 5.699, "c": 8.019, "alpha": 83.32, "beta": 70.83, "gamma": 89.15}, "sites": [["Ca", "2i", 0.2235, 0.4957, 0.762], ["Cu", "1a", 0, 0, 0], ["H", "2i", 0.0481, 0.0449, 0.6284], ["H", "2i", 0.2036, 0.2277, 0.1752], ["H", "2i", 0.1926, 0.6354, 0.3796], ["H", "2i", 0.3024, 0.7091, 0.0417], ["H", "2i", 0.4397, 0.0601, 0.898], ["H", "2i", 0.4819, -0.0041, 0.3835], ["B", "2i", 0.2497, 0.2822, 0.4096], ["O", "2i", 0.1032, 0.2114, 0.5971], ["O", "2i", 0.095, 0.243, 0.2977], ["O", "2i", 0.1456, 0.6929, 0.0205], ["O", "2i", 0.316, 0.1737, 0.947], ["O", "2i", 0.3241, 0.5322, 0.396], ["O", "2i", 0.4896, 0.1638, 0.3495]], "relaxed_in": "r²SCAN+U (U = 3 eV on Cu)", "starting_structure": "a measured one from the Crystallography Open Database"}, "ground_state": {"method": "r²SCAN+U", "program": "our DFT code", "energy_above_hull_meV_per_atom": 7, "magnetic_order": "antiferromagnetic"}, "notes_on_the_results": {"notes": ["The remaining notes are on the crystal's structure and ground state.", "The crystal lies 7 meV per atom above another structure of this formula, a measured one (COD 1565024) in space group P-1 too but with its atoms arranged differently."]}, "run_times": {"this_property": ["Our DFT code, r²SCAN+U single point with Bader charges (58 atoms, 96 k-points, spin-polarised): 1.8 min on 16 vCPUs (AMD EPYC)."]}}